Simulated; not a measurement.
{"material": "amorphous Al₀.₅Ti₀.₅O₁.₅N₀.₁₇ on GaN", "family": "amorphous insulators on GaN and silicon carbide", "design": {"channel": "GaN", "host": "Al", "guest": "Ti", "share": 0.5, "nitrogen": 0.1}, "what": "one cell of amorphous Al₀.₅Ti₀.₅O₁.₅N₀.₁₇", "formula": "Al21Ti21N7O63", "method": "Quenched from the melt with the learned potential PET-MAD, which also gave the vibrations, and relaxed with its cell in r²SCAN (our DFT code). The gap with vibrations is from one snapshot, so its difference from the gap at rest is noisy. A gap is at Γ. It passes over one filled level for every 20 anions, and up to as many empty ones that are spread over fewer than ten atoms. The optical permittivity is from r²SCAN in VASP.", "check_against_measurements": {"summary": "Barriers for holes were compared with 18 photoemission values from three groups, mostly of simple oxides on GaN. A change of insulator within one group's values was 0.63 eV off, against 1.03 eV for predicting no change, but among the metal oxides alone it was hardly better than predicting no change. Barriers for electrons failed the same check (1.6 eV off, no better than no change), and oxynitrides, the interface's own dipole and the other properties are unchecked.", "properties": {"barrier for holes": {"bar": "missed, with an error in a change of 0.63 eV, where 0.5 was allowed and predicting no change gives 1.03", "least_change_taken_as_resolved": "0.65 eV"}}, "failed": {"barrier for electrons": "an error in a change of 1.63 eV, against a bar of 0.50 and 1.60 for predicting no change"}}, "known_limit": "Against 12 measured cases on GaN and SiC, ten of this method's conduction edges were within about 0.8 eV, as often high as low. MgO's was about 3 eV too low, and that of an oxide of Al and Ti 1.5 eV too high. So a change in the barrier for electrons between insulators was no better than predicting none.", "caveats": ["By our own rule, a cell is partly crystallised if its cations' strongest Bragg peak is over half a perfect crystal's. Glassy ones have 0.15 to 0.4 of it, and some lie between.", "The hybrid's gaps of these glasses can miss those of real films by about 2 eV either way. Silica's is 9.9 eV against a measured 8.9 (Afanas'ev and Stesmans, 2000), and MgO's barriers on GaN are 2.3 eV for holes and 0.1 for electrons, against a measured 1.2 and 2.8 (Supardan and colleagues, 2019)."], "quench_ps": 14.1, "partly_crystallised": false, "density_g_cm3": 3.246, "optical_permittivity_zz": 4.082, "gap_ev": {"r2scan": 3.078, "hse06": 4.254, "dielectric_dependent_pbe0": 4.971, "dielectric_dependent_pbe0_with_vibrations": 4.839}, "cations": {"Al": {"anions_around": 4.238, "median_bond_angstrom": 1.804}, "Ti": {"anions_around": 5.476, "median_bond_angstrom": 1.955}}, "largest_force_left_ev_angstrom": 0.043, "structure_from_learned_potential": {"lattice_angstrom": [[11.114, 0.0, 0.0], [0.0, 11.114, 0.0], [0.0, 0.0, 11.114]], "sites_fractional": [["N", 0.7218, 0.6977, 0.5557], ["O", 0.6119, 0.678, 0.0819], ["Ti", 0.8485, 0.8368, 0.5777], ["Ti", 0.0784, 0.5653, 0.442], ["Al", 0.8476, 0.2345, 0.898], ["O", 0.5527, 0.2319, 0.693], ["O", 0.344, 0.4347, 0.1695], ["Al", 0.1235, 0.9835, 0.0281], ["Al", 0.7941, 0.0057, 0.3861], ["O", 0.4571, 0.6563, 0.904], ["Al", 0.3319, 0.8302, 0.1255], ["O", 0.5581, 0.8506, 0.2667], ["O", 0.1766, 0.3236, 0.9243], ["Al", 0.6927, 0.1421, 0.1546], ["Al", 0.7326, 0.6344, 0.1737], ["Al", 0.3309, 0.3568, 0.8659], ["Ti", 0.1802, 0.8854, 0.7847], ["O", 0.3206, 0.8874, 0.4434], ["Al", 0.4553, 0.1221, 0.7532], ["O", 0.3347, 0.2081, 0.8092], ["O", 0.284, 0.4477, 0.7474], ["O", 0.6011, 0.4604, 0.1265], ["Ti", 0.2095, 0.3909, 0.6209], ["Ti", 0.3012, 0.1269, 0.2243], ["O", 0.9212, 0.2308, 0.5624], ["O", 0.6941, 0.0964, 0.3105], ["O", 0.8493, 0.8613, 0.751], ["Al", 0.7977, 0.588, 0.4474], ["O", 0.7745, 0.8464, 0.4022], ["O", 0.1971, 0.033, 0.892], ["O", 0.7696, 0.3267, 0.7687], ["O", 0.3191, 0.4199, 0.5065], ["O", 0.4632, 0.8574, 0.0342], ["O", 0.8641, 0.0074, 0.5318], ["Ti", 0.6146, 0.7465, 0.4116], ["Ti", 0.0492, 0.0468, 0.2968], ["Ti", 0.8625, 0.3141, 0.4325], ["O", 0.0055, 0.7299, 0.1567], ["O", 0.7907, 0.2258, 0.0587], ["O", 0.0904, 0.4964, 0.5911], ["O", 0.6908, 0.5586, 0.8779], ["Al", 0.6677, 0.9958, 0.9081], ["O", 0.7817, 0.7871, 0.1749], ["O", 0.1913, 0.6824, 0.455], ["N", 0.4623, 0.402, 0.9491], ["O", 0.8003, 0.4442, 0.5127], ["Ti", 0.1531, 0.1803, 0.8263], ["Ti", 0.4857, 0.8098, 0.8641], ["O", 0.0426, 0.0029, 0.7185], ["O", 0.8635, 0.597, 0.7462], ["Ti", 0.161, 0.8392, 0.4651], ["O", 0.7905, 0.0794, 0.8566], ["O", 0.4075, 0.0306, 0.6327], ["O", 0.7829, 0.3532, 0.2717], ["O", 0.9947, 0.9241, 0.9589], ["Al", 0.4638, 0.4739, 0.4857], ["Al", 0.5742, 0.2074, 0.3624], ["N", 0.6803, 0.5969, 0.326], ["Al", 0.6441, 0.4379, 0.2787], ["O", 0.3348, 0.6892, 0.1829], ["N", 0.1396, 0.0712, 0.1623], ["Ti", 0.0186, 0.1027, 0.5827], ["O", 0.2142, 0.2376, 0.3117], ["O", 0.4474, 0.1083, 0.3557], ["O", 0.9928, 0.7956, 0.5438], ["O", 0.6846, 0.2405, 0.4882], ["O", 0.1394, 0.2257, 0.6634], ["O", 0.3662, 0.1978, 0.0987], ["O", 0.3451, 0.9551, 0.2226], ["O", 0.4929, 0.635, 0.4831], ["Al", 0.0641, 0.4132, 0.9941], ["Ti", 0.0693, 0.7246, 0.9874], ["Al", 0.0769, 0.3059, 0.2876], ["Ti", 0.3976, 0.8792, 0.6054], ["O", 0.534, 0.3788, 0.3782], ["O", 0.1085, 0.0416, 0.465], ["Al", 0.2547, 0.5619, 0.1657], ["Ti", 0.4572, 0.3418, 0.107], ["O", 0.6649, 0.0096, 0.0691], ["Al", 0.4443, 0.9461, 0.3529], ["O", 0.9039, 0.7032, 0.9535], ["Al", 0.8523, 0.3669, 0.1145], ["O", 0.1189, 0.745, 0.83], ["O", 0.147, 0.5305, 0.2837], ["O", 0.217, 0.8611, 0.6283], ["Al", 0.8204, 0.469, 0.83], ["Ti", 0.6151, 0.8438, 0.1117], ["O", 0.8967, 0.979, 0.2652], ["Al", 0.9274, 0.9949, 0.835], ["O", 0.5314, 0.8806, 0.484], ["N", 0.1208, 0.5656, 0.0455], ["O", 0.0771, 0.8686, 0.322], ["O", 0.3447, 0.8679, 0.8023], ["O", 0.9647, 0.1926, 0.3233], ["O", 0.6641, 0.8325, 0.9054], ["O", 0.0065, 0.4008, 0.3945], ["Ti", 0.662, 0.324, 0.6331], ["O", 0.1957, 0.8406, 0.0412], ["O", 0.0186, 0.3695, 0.1502], ["O", 0.5668, 0.4722, 0.62], ["Ti", 0.5561, 0.544, 0.9746], ["Ti", 0.8021, 0.7165, 0.8363], ["Al", 0.5803, 0.6361, 0.6225], ["O", 0.8475, 0.5312, 0.1373], ["O", 0.5778, 0.2441, 0.1981], ["O", 0.5316, 0.0183, 0.8415], ["Ti", 0.9178, 0.804, 0.2806], ["O", 0.5148, 0.7618, 0.6962], ["N", 0.9074, 0.3916, 0.9449], ["N", 0.9379, 0.638, 0.362], ["O", 0.9928, 0.1638, 0.8746], ["Ti", 0.0043, 0.568, 0.1955]]}, "structure_after_r2scan": {"lattice_angstrom": [[11.007, 0.043, -0.068], [0.043, 11.008, 0.002], [-0.068, 0.002, 11.306]], "sites_fractional": [["N", 0.7244, 0.6986, 0.5509], ["O", 0.6079, 0.6803, 0.0826], ["Ti", 0.8487, 0.837, 0.5776], ["Ti", 0.0823, 0.5622, 0.4391], ["Al", 0.8466, 0.2351, 0.9002], ["O", 0.5541, 0.2303, 0.6907], ["O", 0.3454, 0.431, 0.172], ["Al", 0.1216, 0.9841, 0.0258], ["Al", 0.7953, 0.0041, 0.3858], ["O", 0.451, 0.6582, 0.906], ["Al", 0.3329, 0.83, 0.1261], ["O", 0.5576, 0.8533, 0.268], ["O", 0.1759, 0.3238, 0.9241], ["Al", 0.6946, 0.1432, 0.1573], ["Al", 0.729, 0.6351, 0.1737], ["Al", 0.3289, 0.3586, 0.8656], ["Ti", 0.1797, 0.8834, 0.7822], ["O", 0.3204, 0.8897, 0.4458], ["Al", 0.456, 0.1223, 0.7522], ["O", 0.3355, 0.2094, 0.8083], ["O", 0.2811, 0.4499, 0.7485], ["O", 0.6008, 0.4608, 0.1259], ["Ti", 0.2106, 0.3906, 0.6221], ["Ti", 0.3019, 0.1263, 0.2227], ["O", 0.9215, 0.2315, 0.559], ["O", 0.6953, 0.0974, 0.3105], ["O", 0.8479, 0.8616, 0.75], ["Al", 0.7994, 0.5895, 0.4436], ["O", 0.777, 0.8443, 0.3997], ["O", 0.1959, 0.0318, 0.8918], ["O", 0.7701, 0.3263, 0.7687], ["O", 0.3207, 0.4186, 0.5101], ["O", 0.4619, 0.8612, 0.0345], ["O", 0.8625, 0.0066, 0.5304], ["Ti", 0.6161, 0.7482, 0.4096], ["Ti", 0.0518, 0.0462, 0.297], ["Ti", 0.8618, 0.313, 0.4287], ["O", 0.0067, 0.7307, 0.156], ["O", 0.7896, 0.2258, 0.0598], ["O", 0.0895, 0.4959, 0.5876], ["O", 0.6872, 0.5583, 0.8835], ["Al", 0.6673, 0.9976, 0.9126], ["O", 0.7801, 0.7884, 0.1744], ["O", 0.1961, 0.6796, 0.4536], ["N", 0.4612, 0.4004, 0.9508], ["O", 0.8032, 0.4451, 0.5073], ["Ti", 0.1535, 0.1801, 0.8256], ["Ti", 0.4857, 0.8112, 0.8654], ["O", 0.0415, 0.0001, 0.7172], ["O", 0.8523, 0.5969, 0.7466], ["Ti", 0.1616, 0.8366, 0.468], ["O", 0.7885, 0.0805, 0.8587], ["O", 0.406, 0.0314, 0.6335], ["O", 0.7821, 0.3531, 0.27], ["O", 0.9915, 0.9255, 0.9575], ["Al", 0.4653, 0.4746, 0.4858], ["Al", 0.574, 0.2084, 0.362], ["N", 0.6787, 0.5985, 0.3241], ["Al", 0.6411, 0.438, 0.2773], ["O", 0.3392, 0.6881, 0.1832], ["N", 0.1363, 0.0703, 0.1611], ["Ti", 0.0206, 0.1033, 0.5831], ["O", 0.2144, 0.2339, 0.3114], ["O", 0.4469, 0.1091, 0.3547], ["O", 0.9944, 0.7935, 0.5454], ["O", 0.6845, 0.2402, 0.4872], ["O", 0.1392, 0.2249, 0.6645], ["O", 0.3641, 0.1951, 0.0963], ["O", 0.3432, 0.9531, 0.2253], ["O", 0.494, 0.6365, 0.4836], ["Al", 0.0633, 0.4119, 0.9962], ["Ti", 0.071, 0.7235, 0.989], ["Al", 0.0768, 0.3057, 0.2858], ["Ti", 0.4001, 0.8784, 0.605], ["O", 0.5331, 0.3801, 0.3774], ["O", 0.1082, 0.0413, 0.4668], ["Al", 0.2572, 0.5609, 0.1671], ["Ti", 0.4567, 0.339, 0.1056], ["O", 0.6636, 0.0119, 0.0707], ["Al", 0.4427, 0.9464, 0.3552], ["O", 0.9064, 0.6984, 0.9524], ["Al", 0.8502, 0.3682, 0.114], ["O", 0.1201, 0.7445, 0.8333], ["O", 0.1501, 0.5291, 0.2825], ["O", 0.2205, 0.8549, 0.6285], ["Al", 0.8155, 0.4692, 0.8329], ["Ti", 0.6137, 0.847, 0.1151], ["O", 0.8973, 0.9797, 0.2664], ["Al", 0.9263, 0.9961, 0.8327], ["O", 0.533, 0.882, 0.4839], ["N", 0.1232, 0.5644, 0.0482], ["O", 0.0796, 0.8679, 0.3239], ["O", 0.345, 0.8693, 0.8028], ["O", 0.965, 0.1933, 0.3227], ["O", 0.6656, 0.8334, 0.9085], ["O", 0.0084, 0.4012, 0.3911], ["Ti", 0.6647, 0.3215, 0.6321], ["O", 0.1957, 0.8405, 0.0426], ["O", 0.0184, 0.3688, 0.1497], ["O", 0.5707, 0.4719, 0.6178], ["Ti", 0.5524, 0.5461, 0.977], ["Ti", 0.8014, 0.7198, 0.8383], ["Al", 0.5846, 0.6376, 0.62], ["O", 0.8471, 0.5333, 0.1388], ["O", 0.577, 0.2447, 0.1997], ["O", 0.5307, 0.019, 0.8435], ["Ti", 0.92, 0.8038, 0.2784], ["O", 0.5181, 0.7612, 0.6979], ["N", 0.9047, 0.3926, 0.948], ["N", 0.9401, 0.6389, 0.3587], ["O", 0.9918, 0.1646, 0.8699], ["Ti", 0.0048, 0.5679, 0.1962]]}, "run_times": ["r²SCAN and HSE06 on the channel's crystal in our DFT code (4 atoms): 11 s on 16 vCPUs (Intel Xeon).", "melt, quench and vibrations of the glass with PET-MAD, 6 runs (112 atoms): 2,227 to 2,305 s each on 4 vCPUs (AMD EPYC).", "r²SCAN relaxation of the glass in our DFT code, 6 runs (112 atoms): 220 to 938 s each on 16 vCPUs (AMD EPYC).", "levels of the glass in our DFT code, once with HSE06 and twice with dielectric-dependent PBE0, 6 runs (112 atoms): 280 to 652 s each on 16 vCPUs (AMD EPYC).", "melt and quench of the insulator on the channel with PET-MAD, 10 runs (294 atoms): 1,378 to 2,989 s each on 16 vCPUs (AMD EPYC).", "r²SCAN relaxation of the stack in our DFT code, 10 runs (384 atoms): 382 to 1,257 s each on 16 vCPUs (AMD EPYC, Intel Xeon)."]}